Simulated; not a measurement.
{"formula": "Fr2TeBr4Cl2", "space_group": "I4/mmm", "property": "refractive index and optical absorption", "method": {"name": "r²SCAN+rVV10 by independent particles, moved to HSE06's gap, without excitons, local fields, phonons or spin–orbit coupling", "program": "dft", "known_error": "In our tests on 54 crystals with direct gaps over 1.2 eV, it missed the refractive index measured below the gap by 3% on average, while Abbe numbers were about a quarter too high, and absorption near the edge was often only half the measured."}, "notes": ["The onsets share the error of HSE06's gap. In our tests on 150 semiconductors to which it gave 1 to 4 eV, HSE06 missed the measured gap by 0.3 eV on average, and was up to about 1 eV too narrow in ionic ones.", "Coordinates of k are in the reciprocal axes of the conventional cell.", "The remaining notes are on the crystal's structure and ground state.", "Nearly all the compounds of Fr from which the hull is built are copies of like elements' compounds, so a missing competing phase is likelier than usual.", "The gap of a halide in r²SCAN+rVV10 is typically 25 to 35% too narrow, by our tests."], "caution": "Some of these results are doubtful; see the notes after them.", "values": {"refractive_index_at_long_wavelengths": 2.13, "electronic_permittivity": 4.52, "refractive_index_at_589_nm": 2.29, "refractive_index_at_589_nm_by_polarisation": {"across c": 2.37, "along c": 2.13}, "birefringence_at_long_wavelengths": 0.15, "birefringence_at_589_nm": 0.24, "abbe_number": 7.3, "onset_of_direct_absorption_at_1_per_μm_eV": 3.02, "onset_above_band_gap_eV": 0.36, "onset_of_direct_absorption_at_10_per_μm_eV": 3.09, "direct_absorption_at_589_nm_per_μm": 0, "efficiency_of_an_ideal_solar_cell_0.5_μm_thick_by_direct_absorption_percent": 3.7}, "structure": {"cell": {"a": 7.633, "c": 10.901}, "sites": [["Fr", "4d", 0, 0.5, 0.25], ["Te", "2a", 0, 0, 0], ["Br", "8h", 0.2518, 0.2518, 0], ["Cl", "4e", 0, 0, 0.2349]], "relaxed_in": "r²SCAN+rVV10", "starting_structure": "a guess, made by putting other elements into another crystal's structure, with its cell estimated from like compounds, by learned potentials and a fit to DFT's volumes"}, "ground_state": {"method": "r²SCAN+rVV10", "program": "dft", "energy_above_hull_meV_per_atom": 3, "magnetic_order": "none"}, "notes_on_the_results": {"notes": ["Every transition is moved up by 0.46 eV, which makes the least direct gap 3.02 eV, as in HSE06. The band gap in HSE06 is 2.66 eV, and without phonons nothing is absorbed between the two.", "The transition across r²SCAN+rVV10's least direct gap, at the zone-boundary point k = (0.5, 0, 0.5), is allowed: its Kane energy 2|p|²/m is 1.73 eV, as a mean over polarisations (2.3 across c and 0.66 along c).", "Up to 10 eV, the mean ε₂, smoothed by 0.1 eV, has peaks of 5.3 at 3.8 eV, 5.0 at 4.8 eV and 4.3 at 9.4 eV.", "Sunlight (AM1.5G) offers 4.4 mA/cm² above the band gap of 2.66 eV, of which a film 500 nm thick on a mirror, with no reflection at its front, absorbs 1.7 by direct transitions. With only the radiative loss of a perfect absorber with that gap, a film's efficiency would be 3.7%. With so indirect a gap a real film also absorbs with a phonon's help, as silicon does, and could be far more efficient.", "Spin–orbit coupling, which is left out, narrows the least direct gap by 0.12 eV, and may move the onsets by as much."]}, "run_times": {"this_property": ["HSE06 single point with band energies (9 atoms, 3×3×3 k-mesh, bands at 4 k-points): 17 s on 16 vCPUs (Intel Xeon).", "r²SCAN+rVV10 single point with independent-particle optics, 2 runs (9 atoms, 75 k-points): 45 s (1 k-point for the optics, 23 empty bands) and 3.1 min (55 empty bands, k·p interpolation between the k-points) on 4 vCPUs (Intel Xeon).", "Together these used 20 vCPU-minutes."]}}